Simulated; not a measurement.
{"formula": "Ti6P2N", "space_group": "C2/m", "property": "optical response and colour of a metal", "method": {"name": "r²SCAN", "program": "dft", "known_error": "In our tests on 21 metals, its reflectance near 633 nm missed the measured one by 4 percentage points in the median, but by 19 to 28 in copper, TiN and AuAl₂, and in an earlier test by 38 in VN."}, "notes": ["The spectrum is that of independent particles, without local fields or spin–orbit coupling. The free electrons' damping isn't calculated, but taken as 0.1 eV. The transitions between bands are smeared by 0.1 eV, and their lifetimes, which would smooth peaks and dips, are left out.", "A reflectance is a flat surface's at normal incidence, and the colour is that of its mirror reflection in daylight. They and ε are means over polarisations. The film is free-standing and has that mean ε, and the sunlight is AM1.5G. The sphere is far smaller than the wavelength, and a value for a range is a mean over photon energy.", "The lowest plasmon is taken as the first energy at which ε₁ rises through zero with an ε₂ under 2, or under 5 if that zero is sharp. The strongest peak of energy loss can lie far higher. Over 8 eV ε₁ often grazes zero, so the plasmon can be many eV wide, and another zero could have counted. Its energy hasn't been tested against measurement."], "values": {"unscreened_plasma_energy_of_free_electrons_eV": 2.87, "least_unscreened_plasma_energy_over_polarisations_eV": 1.86, "polarisation_of_plasmon_and_onset": "in the direction in which the crystal conducts best", "lowest_plasmon_eV": 19.53, "interband_onset_eV": null, "reflectance_percent": {"450 nm": 51, "550 nm": 54, "633 nm": 54, "650 nm": 54}, "permittivity_at_633_nm": {"ε1": 2.4, "ε2": 23}, "interband_ε2": {"0.5 eV": 66, "0.75 eV": 36, "1 eV": 29, "1.25 eV": 24, "1.5 eV": 25, "2 eV": 23, "3 eV": 13, "5 eV": 9.3}, "colour_CIELAB": {"L*": 78, "a*": 0, "b*": 3, "C*": 3}, "sunlight_absorbed_by_an_opaque_piece_percent": 45, "daylight_through_a_10_nm_film_percent": 21, "width_of_hyperbolic_range_eV": 0.0, "absorption_of_a_small_sphere_in_water_um2_per_um3": {"400 to 700 nm": 15, "700 to 1350 nm": 4.9}, "mean_interband_ε2_from_800_to_2500_nm": 33}, "structure": {"cell": {"a": 9.879, "b": 3.254, "c": 7.742, "beta": 90.41}, "sites": [["Ti", "4i", 0.0564, 0, 0.744], ["Ti", "4i", 0.3604, 0, 0.5518], ["Ti", "4i", 0.3662, 0, 0.9535], ["P", "4i", 0.248, 0, 0.2513], ["N", "2a", 0, 0, 0]], "relaxed_in": "r²SCAN", "starting_structure": "a calculated one, made by putting other elements into a structure from the Materials Project or the Crystallography Open Database and relaxing it with the learned potential PET-OMat"}, "ground_state": {"method": "r²SCAN", "program": "dft", "energy_above_hull_meV_per_atom": 23, "magnetic_order": "none"}, "notes_on_the_results": {"notes": ["The free electrons' plasma energy is 2.87 eV (3.5 along b, 3.0 at 3° from c and 1.9 nearly perpendicular to the bc plane). The plasmon is given for light polarised in the direction in which the crystal conducts best. That polarisation's ε₁ first rises through zero at 1.01 eV, but with an ε₂ of 25 that is too damped to count as a plasmon. The lowest zero that is sharp, or has little loss, is the plasmon at 19.53 eV.", "For light polarised in the direction in which the crystal conducts best, the ε₂ of the transitions between bands is already over 1 at 0.3 eV, the lowest energy that is looked at, so no onset is given. A clear window, in which it stays under 1 just above the plasmon, is looked for only where the plasmon lies under 5 eV.", "At 633 nm, depending on the polarisation, the reflectance runs from 50 to 58%, a contrast of 7 points by the unrounded values.", "The absorption of a small sphere of it in water has no strong, clear peak between 0.5 and 5 eV, but rises to 44 μm² per μm³ by 5 eV. The sphere's plasmon needs ε₁ near −3.5 and a small ε₂.", "From 2.01 eV to 3.80 eV, ε₁ is negative for one polarisation and positive for another, and that is the widest of several such stretches. But to count as hyperbolic it has to be larger in size than ε₂ in both, and no such range is 0.05 eV wide. Within that stretch it comes nearest at 3.00 eV, where ε is −2.6 + 11i along b and 2.0 + 14i at 27° from c."]}, "run_times": {"this_property": ["r²SCAN single point with independent-particle optics (9 atoms, 588 k-points, 294-point k-mesh for the optics, 115 bands, k·p interpolation between the k-points): 40 s on 16 vCPUs (AMD EPYC)."]}}